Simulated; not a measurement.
{"formula": "RbAg2ZnF5", "space_group": "Immm", "property": "relaxed structure and formation energy", "method": {"name": "r²SCAN", "program": "dft", "known_error": "On oxides and halides in our tests, it missed measured formation enthalpies by 0.07 eV per atom and volumes by 1% on average. Its competing phases and elements may have used any of our builds. Put on one zero, their energies agreed within 0.13 meV per atom in nine of ten, but about one magnetic run in fifty ended in another state."}, "notes": ["A learned potential took the relaxation's first steps, and DFT finished it. No distortion of lower symmetry was looked for, except any that an order of spins or orbitals brings, so the crystal may be unstable against one.", "The hull is built from a list of measured and predicted phases of these elements, in the same method. Most of those were relaxed by a learned potential and then loosely by DFT, which in a few left the potential's cell as it was.", "In our tests the cohesive energies of 22 transition metals missed by 0.4 eV per atom on average, and a compound carries its elements' errors in proportion.", "A label such as F1 counts that element's sites, in the structure's order.", "The formation energy is relative to bcc Rb, fcc Ag, hcp Zn and F₂ molecules.", "Our list of phases has no other structure of this formula, so none was compared.", "r²SCAN puts Cu's and Ag's filled d levels too high, so such a compound's gap is typically 1 to 2 eV too narrow, and can close."], "structure": {"cell": {"a": 4.001, "b": 5.955, "c": 11.45}, "sites": [["Rb", "2a", 0, 0, 0], ["Ag", "4j", 0.5, 0, 0.2822], ["Zn", "2c", 0.5, 0.5, 0], ["F", "2d", 0.5, 0, 0.5], ["F", "8l", 0, 0.2348, 0.3719]], "relaxed_in": "r²SCAN", "before_relaxation": {"source": "a calculated one from the Alexandria database", "space_group": "Immm", "cell": {"a": 4.109, "b": 6.087, "c": 11.635}, "sites": [["Rb", "2a", 0, 0, 0], ["Ag", "4j", 0.5, 0, 0.2817], ["Zn", "2c", 0.5, 0.5, 0], ["F", "2d", 0.5, 0, 0.5], ["F", "8l", 0, 0.2349, 0.372]]}}, "values": {"formation_energy_eV_per_atom": -2.041, "energy_above_hull_meV_per_atom": 39, "cohesive_energy_eV_per_atom": 3.41, "band_gap_eV": 1.97, "gap_is_direct": false, "least_direct_gap_eV": 2.09, "density_g_per_cm3": 5.62, "volume_Å3_per_atom": 15.16, "magnetic_order": "none", "dimensions_of_bonding": 3, "is_polar": false, "nearest_neighbours_Å": {"Zn–F": 2.0, "Ag–F": 2.37, "Rb–F": 2.94}, "neighbours": {"Rb": "10 F (8 at 2.94 and 2 at 2.98 Å)", "Ag": "7 F (2 at 2.37, 1 at 2.49 and 4 at 2.65 Å)", "Zn": "6 F (2 at 2.00 and 4 at 2.03 Å) [ZnF₆ octahedron]", "F1": "2 Zn at 2.00 Å (180° apart), 2 Ag at 2.49 Å and 2 Rb at 2.98 Å", "F2": "1 Zn at 2.03 Å, 3 Ag (1 at 2.37 and 2 at 2.65 Å) and 2 Rb at 2.94 Å"}, "shortest_distances_of_other_pairs_Å": {"Ag–Zn": 3.2, "Rb–Zn": 3.59, "Ag–Ag": 3.66, "Rb–Ag": 3.8}, "lowest_mixture_of_other_formulas": [{"formula": "RbZnF3", "space_group": "Pm-3m", "share_of_atoms": 0.556, "formation_energy_eV_per_atom": -2.817, "structure_is_by_analogy": true}, {"formula": "AgF", "space_group": "P6_3/mmc", "share_of_atoms": 0.444, "formation_energy_eV_per_atom": -1.159, "structure_is_from": "our own calculations"}], "energy_above_that_mixture_meV_per_atom": 39}, "notes_on_the_results": {"notes": ["Through its 7 F, Ag shares faces with 2 Zn, edges with 6 Ag, and corners with 1 Ag and 2 Zn. Through its 6 F, Zn shares faces with 4 Ag, and corners with 4 Ag and 2 Zn (Zn–F–Zn 180°). That count leaves out Rb.", "The AgF in the mixture lies 20 meV per atom below a measured form, which is in space group Fm-3m (COD 9008598).", "No moments survive from a start with parallel spins.", "The band gap is indirect, from the zone-boundary point k = (0.5, 0, 0.5) to Γ. The least direct gap lies at Γ. Here k is in the reciprocal axes of the conventional cell."]}, "run_times": {"relaxation_and_ground_state": ["The learned potential PET-MAD, first guess at the structure, which DFT may not use (9 atoms): 8 s on 4 vCPUs (AMD EPYC).", "r²SCAN single point, 2 runs (9 atoms): 9 s (64 k-points, spin-polarised) and 12 s (320 k-points) on 4 vCPUs (Intel Xeon).", "r²SCAN relaxation (9 atoms, 64 k-points, 4 steps): 11 s on 4 vCPUs (Intel Xeon).", "r²SCAN single point with band energies, 3 runs (9 atoms, 64 k-points): from 5 s (bands at 10 k-points) to 10 s (bands at 97 k-points) on 4 vCPUs (Intel Xeon), summing to 23 s.", "Together these used 4.2 vCPU-minutes."]}}